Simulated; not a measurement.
{"step": "NiCp2* → Ni(cyclo[CCHCHCHCH])(Cp)* + H*", "covered_by": "Ni*, 12 in the cell, or 7.8 a nm²", "abbreviations": {"Cp": "cyclopentadienyl, C5H5"}, "face": "NiSi(111)", "about": "Part of a network of reactions for the thermal atomic layer deposition of NiSi on itself. The slab was cut from the crystal at rev-vdW-DF2's lattice (a = 5.156, b = 3.364, c = 5.600 Å), and is 8.2 Å thick, with its lowest 57% of atoms held and Ni and Si outermost. In rev-vdW-DF2 it had the lowest surface energy, by only 1 to 3%, of 39 endings of 9 low-index faces that aren't polar, each in its smallest cell, at chemical potentials midway between those of the film's equilibria with its two neighbouring solids. In rev-vdW-DF2's tests of this slab with Cl, CO and an adatom, a finer k-mesh than the energies' moved an energy of adsorption by up to 0.01 eV (0.8%), a wider cell (where the site was the same) by 0.009 eV (0.7%), and more held layers by 0.03 eV (2.3%), where the percentages are of those energies' mean size.", "method": "Plane-wave PAW DFT in our DFT code. rev-vdW-DF2 made the structures and vibrations, from starts that learned potentials proposed, and r²SCAN+rVV10, optB88-vdW and RPBE are single points on those structures. optB88-vdW is close kin to rev-vdW-DF2, so their agreement shows little. RPBE has no dispersion, so it binds large fragments too weakly, to the slab and to each other. A star marks what is adsorbed. Energies are electronic, with no zero-point energy unless they say so. PET-MAD ran with D3 dispersion. The slab is Ni56Si64, with its lowest 68 atoms held, in a cell of 1.54 nm² by 30 Å, with a dipole correction. Its k-mesh is 2×2 shifted for structures and 3×3 shifted for energies, which are extrapolated from a Gaussian smearing of 0.2 eV. Each energy had a search for lower electronic states. rev-vdW-DF2's also tested for a magnet, and the other methods have spin only where it found one. But r²SCAN+rVV10, which favours magnets, was tried with spin on this layer in any case. In a bond or a structure the slab's atoms are marked (s) and the layer's (l), and z is from the slab's highest atom under the layer alone. Atoms count as bonded within 1.22 times the sum of their covalent radii plus 0.1 Å, and hollows of different stacking aren't told apart. Wavenumbers are with the slab held still, so by the reduced mass the stretch of a bond to one of its atoms is too low, by up to about half where that atom is much the lighter. The layer is held still too, so the stretch of a heavy atom's bond to one of its light atoms can be several times too low. The layer serves as the surface. Its atoms stay near their places in the lowest arrangement found in which all touch the slab, and none of the slab's moves by over about 1.8 Å. Each energy is taken against that layer alone. Whatever the equation names is added to the whole layer. Whether such a layer would form, or last at a process's temperature, isn't tested here. Each reactant and product is at its lowest found, in a cell of its own with the whole layer. But NiCp2* was sought by landing the free molecule, so a lower form may lie behind a barrier. A path may pass through such a form, and the values still count from the given one.", "the_layer_alone_in_rev-vdW-DF2": {"copies_by_their_bonds": {"Ni to 4 Ni and 4 Si": 4, "Ni to 1 Ni and 4 Si": 4, "Ni to 2 Ni and 3 Si": 4}, "contacts_of_bonding_length_between_copies": {"Ni–Ni": 12}, "it_rebuilds_the_face": "It moves atoms of the slab by up to about 1.1 Å."}, "search": "The learned potential PET-MAD began 18 scans and 40 guesses with the bonds half made, and refined the lowest. Another search began from a low pose of NiCp2* that DFT had relaxed, and DFT also tried pulling that apart. DFT tried only the lowest few paths, and a lower one may exist. Moves between sites are taken to be faster than the step.", "known_errors": ["Against 15 barriers of small molecules on Ru, Rh, Ir and NiAl, derived from measurements (three are those of functionals that match molecular beams, one of them RPBE), the mean absolute error was 0.41 eV (46% of the mean size) in rev-vdW-DF2, 0.50 (55%) in r²SCAN+rVV10, 0.35 (39%) in optB88-vdW and 0.16 (18%) in RPBE. On average rev-vdW-DF2 put the 7 from the gas 0.56 eV (77%) too low, the 5 splittings on the surface 0.29 eV (31%) too low and the 3 recombinations 0.28 eV (22%) too high. In rev-vdW-DF2, 29 differences between them of over 0.2 eV (0.87 on average) were 58% off, and 86% had the right sign. So rev-vdW-DF2 missed our pass mark (0.2 eV and 25%, with differences under 50% off and 85% right in sign). RPBE met it. Trends between faces are barely tested. No measured case had a halogen, a precursor or a large ligand, or was on Mo or a silicide.", "In all 26 whole reactions that were checked against tabulated enthalpies (of metal halides, carbonyls and RuO₄), all four methods put the way from the gaseous precursor to the film too far uphill, by a mean 1.6 to 1.9 eV a molecule (47% to 57% of the mean size). Their spread doesn't show this error, and how it's shared among the steps is unknown.", "That check is of clean faces. Among spectators only two values were checked, water's binding among O on Ru and CO's barrier to burning among O on Rh (with 0.44 of a layer, against the measured 0.5), and the mean absolute error was 0.18 eV (20% of the mean size) in rev-vdW-DF2, 0.33 (37%) in r²SCAN+rVV10, 0.18 (21%) in optB88-vdW and 0.27 (30%) in RPBE. These are too few for a pass.", "A lower arrangement may exist. A fragment that is no step's reactant has seldom had such a start.", "Of 161 random states and tops on covered faces, a search twice as long from another seed found one lower by over 0.1 eV for 29 (18%), by 1.12 eV at most, and only a higher one for 25. It found one for 1 of the 2 that had none.", "In 14 random cases with no spin in the narrower cells, VASP's r²SCAN+rVV10 gave the saddles' heights over their two ends within 0.008 eV of this program's on average (1.0% of their mean size), and 0.04 eV at worst."], "outcome": "The top is a saddle that was converged on DFT's forces, with a negative curvature along its mode. DFT relaxations from its two sides gave the structures before and after it. Those could stop at 0.05 eV/Å, so either may be a shelf and no true minimum.", "top_above_the_reactants_eV": {"covered": {"r²SCAN+rVV10": 1.44, "optB88-vdW": 1.33, "RPBE": 1.1}, "clean": {"rev-vdW-DF2": 0.97, "r²SCAN+rVV10": 0.92, "optB88-vdW": 0.99, "RPBE": 1.13}}, "top_above_the_free_molecule_eV": {"covered": {"r²SCAN+rVV10": -1.93, "optB88-vdW": -1.9, "RPBE": 0.05, "signs": "differ, but only by RPBE's"}, "clean": {"rev-vdW-DF2": -0.93, "r²SCAN+rVV10": -0.85, "optB88-vdW": -0.92, "RPBE": 0.46}}, "rise_of_the_top_from_the_clean_face_eV": {"optB88-vdW": -0.98, "RPBE": -0.41, "signs": "agree"}, "rates": {"about": "By transition-state theory, at kT/h over the highest in free energy of the top and the two sides, with no tunnelling, diffusion or count of equivalent paths. Where two fragments meet, a constant is per site, and is to be multiplied by both coverages. The adsorbate's atoms vibrate harmonically on a rigid slab, with imaginary modes and those under 50 cm⁻¹ raised to that, which understates the entropy of what is loosely bound. They leave out the layer's own vibrations and the entropy of its arrangements. The products apart have no energy here, so no rise to them is counted.", "°C": [200, 300, 400], "forward": {"rev-vdW-DF2_zero_point_change_to_the_top_eV": -0.15, "rev-vdW-DF2_prefactor_over_the_top_at_300_°C_per_s": "1.3e+13", "log10_rate_constant_per_s": {"rev-vdW-DF2": [0.6, 2.8, 4.4], "r²SCAN+rVV10": [-0.6, 1.8, 3.6], "optB88-vdW": [0.5, 2.7, 4.3], "RPBE": [3.0, 4.8, 6.1], "range": [3.6, 3.0, 2.5], "range_without_RPBE": [1.2, 1.0, 0.8]}}, "from_the_gas": {"about": "Of an ideal gas that is trapped at every collision, and then either leaves or takes this step, on 15 sites a nm².", "collisions_per_site_and_s_at_10_Pa": [5900.0, 5300.0, 4900.0], "log10_chance_per_collision": {"rev-vdW-DF2": [0.0, 0.0, 0.0], "r²SCAN+rVV10": [0.0, 0.0, 0.0], "optB88-vdW": [0.0, 0.0, 0.0], "RPBE": [-4.6, -4.6, -4.6], "range": [4.6, 4.6, 4.6], "range_without_RPBE": [0.0, 0.0, 0.0]}}}, "in_rev-vdW-DF2": {"apart": {"NiCp2*": "Ni to 2 Ni and 2 Si; C to 1 Ni (×6)"}, "along_the_path": {"before": {"eV_against_the_top_on_the_structures_mesh": -0.32, "parting_C10–H11_Å": 1.16, "bonded": "Ni to 3 Ni and 2 Si; C to 1 Ni (×5); H to 1 Ni"}, "top": {"eV_against_the_top_on_the_structures_mesh": 0.0, "parting_C10–H11_Å": 1.59, "bonded": "Ni to 3 Ni and 2 Si; C to 1 Ni (×5); H to 1 Ni"}, "after": {"eV_against_the_top_on_the_structures_mesh": -0.79, "parting_C10–H11_Å": 2.9, "bonded": "Ni to 2 Ni and 2 Si; C to 1 Ni (×6); H to 2 Ni"}}, "at_the_top": {"bonds_to_the_slab_Å": {"Ni1–Si(s)": [2.31, 2.45], "Ni1–Ni(s)": [2.52], "Ni1–Ni(l)": [2.57, 2.76], "C10–Ni(l)": [1.97], "H11–Ni(l)": [1.58], "C12–Ni(l)": [2.12], "C14–Ni(l)": [2.06], "C16–Ni(l)": [2.3], "C20–Ni(l)": [2.14]}, "own_bonds_Å": {"C2–C4": 1.38, "C4–C6": 1.44, "C6–C8": 1.38, "Ni1–C10": 2.0, "C2–C10": 1.48, "C8–C10": 1.46, "C12–C14": 1.47, "C14–C16": 1.42, "Ni1–C18": 2.08, "C16–C18": 1.47, "C12–C20": 1.42, "C18–C20": 1.46}, "bader_charge_e": -0.53, "bader_charges_e": {"Ni1": 0.24, "C2": -0.08, "C4": -0.05, "C6": -0.05, "C8": -0.06, "C10": -0.33, "C12": -0.12, "C14": -0.13, "C16": -0.1, "C18": -0.15, "C20": -0.11}, "work_function_eV": {"the_layer_alone": 4.9, "with_it": 4.54}, "wavenumbers_cm-1": "657i 45 63 77 109 122 129 155 159 183 214 228 263 287 311 341 545 577 603 611 623 701 706 720 724 754 781 791 793 824 853 860 864 883 938 968 971 1000 1023 1030 1048 1053 1099 1118 1220 1258 1266 1312 1348 1351 1371 1388 1468 1483 3037 3070 3098 3105 3106 3117 3121 3128 3133", "structure_Å": "Ni1 0.00 0.00 1.02; C2 -0.84 -1.75 2.84; H3 -1.83 -1.91 2.41; C4 -0.52 -1.62 4.17; H5 -1.23 -1.59 5.00; C6 0.91 -1.50 4.30; H7 1.45 -1.34 5.23; C8 1.48 -1.57 3.04; H9 2.54 -1.48 2.80; C10 0.41 -1.66 2.06; H11 0.12 -3.09 1.43; C12 -1.99 2.82 2.29; H13 -2.98 3.24 2.43; C14 -0.76 3.63 2.22; H15 -0.74 4.71 2.37; C16 0.34 2.75 2.37; H17 1.36 3.06 2.62; C18 -0.15 1.38 2.56; H19 0.38 0.72 3.27; C20 -1.61 1.48 2.55; H21 -2.27 0.70 2.92; Si(s) 0.76 -0.63 -1.23; Ni(s) -1.59 -0.27 -0.92; Si(s) -0.11 1.57 -0.67; Ni(l) -2.09 1.72 0.48; Ni(l) 0.82 -2.31 0.25; Ni(l) -0.07 3.62 0.28"}}, "notes": ["NiCp2* is bound differently on the clean face (C to 1 Si (×2)), so the two faces' values are of unlike states.", "The two faces' tops are bound in unlike ways, so their difference includes a change of path."], "doubts": ["Some of these results are doubtful; see the notes after them."], "notes_on_the_results": {"doubts": ["NiCp2* has a ring that lies on the surface, and holds its Ni by only one carbon, so it's well on the way to splitting."]}, "run_times": ["a search for a fragment's layers with the learned potential PET-MAD (157 atoms): 8,563 s on 16 vCPUs (AMD EPYC).", "anneals by molecular dynamics, and relaxations with a learned potential, and not DFT (132 atoms): 110 s on one shared H100.", "relaxations with a learned potential, and not DFT (132 atoms): 2 s on one shared H100.", "rev-vdW-DF2 relaxation of a slab in our DFT code, 4 runs (132 atoms): 207 to 671 s each on 16 vCPUs (AMD EPYC, Intel Xeon).", "rev-vdW-DF2 single point on a slab in our DFT code, with a search for lower electronic states, 3 runs (132 atoms): 88 to 964 s each on 16 vCPUs (AMD EPYC, Intel Xeon).", "a search for a fragment's poses with the learned potential PET-MAD (153 atoms): 1,126 s on 16 vCPUs (AMD EPYC).", "a search for a step's saddles with the learned potential PET-MAD, 2 runs (153 atoms): 2,094 to 2,490 s each on 16 vCPUs (AMD EPYC).", "rev-vdW-DF2 search for a saddle and its ends in our DFT code, with the learned potential PET-MAD choosing the steps, 3 runs (153 atoms): 2,597 to 4,313 s each on 16 vCPUs (AMD EPYC 9755, Intel Xeon).", "r²SCAN+rVV10 single point on a slab in our DFT code, with a search for lower electronic states, 2 runs (132 to 153 atoms): 913 to 962 s each on 16 vCPUs (AMD EPYC, AMD EPYC 9755).", "optB88-vdW single point on a slab in our DFT code, with a search for lower electronic states, 2 runs (132 to 153 atoms): 191 to 277 s each on 16 vCPUs (AMD EPYC 9755, Intel Xeon).", "RPBE single point on a slab in our DFT code, with a search for lower electronic states, 2 runs (132 to 153 atoms): 68 to 275 s each on 16 vCPUs (AMD EPYC, AMD EPYC 9755).", "r²SCAN+rVV10 single point on a slab in our DFT code, with a search for lower electronic states, 2 runs (132 to 153 atoms): 434 to 1,274 s each on 32 vCPUs (AMD EPYC, AMD EPYC 9755).", "a run of our DFT code that needed more memory (153 atoms): 1,949 s on 16 vCPUs (AMD EPYC 9755).", "rev-vdW-DF2 single point on a slab in our DFT code, with a search for lower electronic states (153 atoms): 682 s on 32 vCPUs (AMD EPYC 9755).", "rev-vdW-DF2 force constants of an adsorbate by finite differences in our DFT code, 4 runs (153 atoms): 2,393 to 2,908 s each on 16 vCPUs (AMD EPYC 9755)."]}